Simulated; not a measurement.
{"step": "SiClI* → SiI* + Cl*", "face": "C54-TiSi₂(131)", "about": "Part of a network of reactions for the thermal atomic layer deposition of TiSi2 on itself. The slab was cut from the crystal at rev-vdW-DF2's lattice (a = 4.805, b = 8.267, c = 8.541 Å), and is 7.5 Å thick, with its lowest 50% of atoms held and Si and Ti outermost. In rev-vdW-DF2 its surface energy is 10% above that of the lowest face that was tried, (111), at chemical potentials midway between those of the film's equilibria with its two neighbouring solids. In rev-vdW-DF2's tests of this slab with Cl, CO and an adatom, a finer k-mesh than the energies' moved an energy of adsorption by up to 0.01 eV (0.8%), a wider cell (where the site was the same) by 0.008 eV (0.5%), and more held layers by 0.01 eV (0.7%), where the percentages are of those energies' mean size. By rev-vdW-DF2's static energies this ending would take up more Si even at the film's Si-poor limit, so a lone fragment here binds to a face that would probably be partly covered. The film is taken to be this form of the crystal, though it may grow in another, or be amorphous.", "method": "Plane-wave PAW DFT in our DFT code. rev-vdW-DF2 made the structures and vibrations, from starts that learned potentials proposed, and r²SCAN+rVV10, optB88-vdW and RPBE are single points on those structures. optB88-vdW is close kin to rev-vdW-DF2, so their agreement shows little, and RPBE has no dispersion, so it binds large fragments too weakly. A star marks what is adsorbed. Each fragment is alone in its cell on a clean face, where a film that grows is crowded and rough. Energies are electronic, with no zero-point energy unless they say so. The slab is Ti24Si48, with its lowest 36 atoms held, in a cell of 1.11 nm² by 22.5 Å, with a dipole correction. Its k-mesh is 2×2 shifted for structures and 3×3 shifted for energies, which are extrapolated from a Gaussian smearing of 0.2 eV. Each energy had a search for lower electronic states. rev-vdW-DF2's also tested for a magnet, and the other methods have spin only where it found one. Wavenumbers are with the slab held still, so by the reduced mass the stretch of a bond to one of its atoms is too low, by up to about half where that atom is much the lighter. Reactants and products are each at their lowest found, and apart, from runs that aren't among those timed here. Atoms count as bonded within 1.22 times the sum of their covalent radii plus 0.1 Å, and hollows of different stacking aren't told apart.", "search": "The learned potential PET-MAD began 18 scans and 40 guesses with the bonds half made, and refined the lowest, which it also tried at 24 other places. Another learned potential climbed from 32 copies of the lowest tops. DFT tried 1 of the lowest paths, and a lower one may exist. Moves between sites and conformers are taken to be faster than the step. One calculator jumped between all these structures, which is the likely cause of any warning on its trajectory's energy.", "known_errors": ["Against 15 barriers of small molecules on Ru, Rh, Ir and NiAl, derived from measurements (three are those of functionals that match molecular beams, one of them RPBE), the mean absolute error was 0.41 eV (46% of the mean size) in rev-vdW-DF2, 0.50 (55%) in r²SCAN+rVV10, 0.35 (39%) in optB88-vdW and 0.16 (18%) in RPBE. On average rev-vdW-DF2 put the 7 from the gas 0.56 eV (77%) too low, the 5 splittings on the surface 0.29 eV (31%) too low and the 3 recombinations 0.28 eV (22%) too high. In rev-vdW-DF2, 29 differences between them of over 0.2 eV (0.87 on average) were 58% off, and 86% had the right sign. So rev-vdW-DF2 missed our pass mark (0.2 eV and 25%, with differences under 50% off and 85% right in sign). RPBE met it. Trends between faces are barely tested. No measured case had a halogen, a precursor or a large ligand, or was on Mo or a silicide.", "A random 162 steps were searched again on PET-MAD alone, about three times as hard and from another seed. In rev-vdW-DF2 its top was over 0.1 eV lower (about 14% of a typical barrier) in 24, and that much higher in 11. Only 10 of the lower ones were converged saddles that lead to the products, and those were at most 0.5 eV lower.", "As a test of the program alone, VASP made r²SCAN+rVV10 single points on the same structures for 1099 steps of smaller fragments without spin. Its barriers differed from our DFT code's by a mean 0.004 eV (0.6% of their mean size), and by at most 0.03."], "outcome": "In DFT a rough band between a minimum of the reactants and one of the products showed no saddle above both, so the top is the highest minimum on it.", "top_above_the_reactants_eV": {"rev-vdW-DF2": 0.0, "r²SCAN+rVV10": 0.0, "optB88-vdW": 0.0, "RPBE": 0.0, "range": "0.00 eV, of values near zero (0.00 eV without RPBE)"}, "reaction_energy_eV": {"rev-vdW-DF2": -0.54, "r²SCAN+rVV10": -0.49, "optB88-vdW": -0.58, "RPBE": -0.6, "range": "0.11 eV, 20% of their mean size (0.09 eV without RPBE)", "signs": "agree"}, "rates": {"about": "By transition-state theory, at kT/h over the highest in free energy of the top and the two sides, with no tunnelling, diffusion or count of equivalent paths. Where two fragments meet, a constant is per site, and is to be multiplied by both coverages. The adsorbate's atoms vibrate harmonically on a rigid slab, with imaginary modes and those under 50 cm⁻¹ raised to that, which understates the entropy of what is loosely bound.", "°C": [200, 300, 400], "forward": {"rev-vdW-DF2_zero_point_change_to_the_top_eV": 0.0, "rev-vdW-DF2_prefactor_over_the_top_at_300_°C_per_s": "1.2e+13", "log10_rate_constant_per_s": {"rev-vdW-DF2": [13.0, 13.1, 13.1], "r²SCAN+rVV10": [13.0, 13.0, 13.1], "optB88-vdW": [13.0, 13.1, 13.1], "RPBE": [13.0, 13.1, 13.1], "range": [0.0, 0.1, 0.0], "range_without_RPBE": [0.0, 0.1, 0.0]}}, "backward": {"rev-vdW-DF2_zero_point_change_to_the_top_eV": 0.01, "rev-vdW-DF2_prefactor_over_the_top_at_300_°C_per_s": "3.9e+12", "log10_rate_constant_per_s": {"rev-vdW-DF2": [6.6, 7.7, 8.5], "r²SCAN+rVV10": [7.2, 8.2, 8.9], "optB88-vdW": [6.2, 7.4, 8.2], "RPBE": [6.0, 7.2, 8.1], "range": [1.2, 1.0, 0.8], "range_without_RPBE": [1.0, 0.8, 0.7]}}}, "in_rev-vdW-DF2": {"apart": {"SiClI*": "Cl to 1 Ti; Si to 3 Si and 2 Ti; I to 1 Ti", "Cl*": "Cl to 1 Ti", "SiI*": "Si to 3 Si and 2 Ti; I to 1 Ti"}, "along_the_path": {"before": {"eV_against_the_top_on_the_structures_mesh": 0.0, "parting_Cl1–Si2_Å": 2.31, "bonded": "Cl to 1 Ti; Si to 3 Si and 2 Ti; I to 1 Ti"}, "top": {"eV_against_the_top_on_the_structures_mesh": 0.0, "parting_Cl1–Si2_Å": 2.31, "bonded": "Cl to 1 Ti; Si to 3 Si and 2 Ti; I to 1 Ti"}, "after": {"eV_against_the_top_on_the_structures_mesh": -0.09, "parting_Cl1–Si2_Å": 3.26, "bonded": "Cl to 1 Ti; Si to 3 Si and 2 Ti; I to 1 Ti"}}, "at_the_top": {"bonds_to_the_slab_Å": {"Cl1–Ti(s)": [2.48], "Si2–Si(s)": [2.33, 2.38, 2.53], "Si2–Ti(s)": [2.75, 2.81], "I3–Ti(s)": [2.82]}, "own_bonds_Å": {"Cl1–Si2": 2.31, "Si2–I3": 2.81}, "bader_charge_e": -0.76, "bader_charges_e": {"Cl1": -0.68, "Si2": 0.33, "I3": -0.41}, "work_function_eV": {"clean": 4.38, "with_it": 4.71}, "d_band_centre_of_the_bonded_atoms_when_clean_eV": 0.95, "largest_move_of_a_slab_atom_Å": 0.21, "wavenumbers_cm-1": "19 34 88 104 126 193 254 295 329", "structure_Å": "Cl1 0.00 0.00 2.39; Si2 -1.81 -0.43 1.03; I3 -2.89 -2.32 2.81; Ti(s) 0.69 0.39 0.04; Si(s) -0.73 -1.64 -0.71; Si(s) -3.74 -0.39 -0.62; Si(s) -1.93 1.64 -0.04; Ti(s) -2.93 -2.73 0.03"}}, "run_times": ["a search for a fragment's poses with the learned potential PET-MAD (75 atoms): 514 s on 16 vCPUs (Intel Xeon).", "a search for a step's saddles with the learned potential PET-MAD (75 atoms): 607 s on 16 vCPUs (AMD EPYC).", "rev-vdW-DF2 search for a saddle and its ends in our DFT code, with the learned potential PET-MAD choosing the steps (75 atoms): 1,194 s on 16 vCPUs (AMD EPYC).", "rev-vdW-DF2 relaxation of a slab in our DFT code (72 atoms): 31 s on 16 vCPUs (AMD EPYC).", "rev-vdW-DF2 single point on a slab in our DFT code, with a search for lower electronic states, 3 runs (72 to 75 atoms): 17 to 192 s each on 16 vCPUs (AMD EPYC, Intel Xeon).", "r²SCAN+rVV10 single point on a slab in our DFT code, with a search for lower electronic states, 2 runs (72 to 75 atoms): 97 to 98 s each on 16 vCPUs (AMD EPYC).", "optB88-vdW single point on a slab in our DFT code, with a search for lower electronic states, 2 runs (72 to 75 atoms): 32 to 41 s each on 16 vCPUs (AMD EPYC).", "RPBE single point on a slab in our DFT code, with a search for lower electronic states, 2 runs (72 to 75 atoms): 26 to 38 s each on 16 vCPUs (AMD EPYC, Intel Xeon).", "searches for saddles and their ends with a learned potential, and not DFT (75 atoms): 16 s on one shared H100.", "rev-vdW-DF2 force constants of an adsorbate by finite differences in our DFT code (75 atoms): 134 s on 16 vCPUs (AMD EPYC)."]}